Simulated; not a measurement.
{"formula": "TiAl", "space_group": "P4/mmm", "property": "dilute substitutional solute", "of": {"solute": "Pt"}, "method": {"name": "r²SCAN supercell, relaxed in a fixed cell and corrected for its strain", "program": "dft", "known_error": "In pure non-magnetic metals, plain r²SCAN missed 22 measured heats of solution by 0.13 eV on average and up to 0.5, 32 changes of volume by 0.6 Å³ and up to 3.8, with transition metals' the worst, and 18 bindings with a vacancy by 0.07 eV and up to 0.2, and all three heats at saturation were 0.3 to 0.7 eV too high; no compound was checked; no magnet was checked in this functional."}, "notes": ["Those differ slightly, which adds to the error of any difference between the runs, and can by itself fail a check.", "One atom of Pt took the place of one of Al or Ti in an antiferromagnetic supercell of 48 atoms that repeats every 9.4 Å, and the atoms were relaxed in the fixed cell. Each of two unlike sites was calculated.", "No site between the atoms was calculated. Each relaxation kept its starting symmetry, so a lower form with less would have been missed. Zero-point motion and the entropy of vibrations are left out."], "caution": "The crystal's structure or ground state is in some doubt; see the notes after the results.", "structure": {"cell": {"a": 2.81, "c": 4.075}, "sites": [["Ti", "1a", 0, 0, 0], ["Al", "1d", 0.5, 0.5, 0.5]], "relaxed_in": "r²SCAN", "starting_structure": "a calculated one from the Materials Project"}, "values": {"replaces": "Al", "heat_of_solution_from_its_element_eV": -2.22, "chemical_potential_of_the_replaced_atom_for_that_heat_from_its_element_eV": -0.74, "heat_of_solution_at_saturation_eV": -0.02, "change_of_volume_Å3_per_solute_atom": -1.1}, "ground_state": {"method": "r²SCAN", "program": "dft", "energy_above_hull_meV_per_atom": 0, "magnetic_order": "antiferromagnetic", "kind_of_order_is_decided_in_this_method": false}, "notes_on_the_results": {"notes": ["Its heat of solution on Al is −2.22 eV, counted from fcc Pt (space group Fm-3m), so dissolving it gives off heat. That is for the growth of the host that favours the solute most, with a chemical potential, counted from the element at 0 K, of −0.74 eV for Al, in equilibrium with solid Ti₃Al from the Materials Project. It would be −1.14 eV on Ti, in the growth that favours each. So those differences aren't site preferences. In a growth in which the host is poorest in Al, the Pt prefers the site of Al to that of Ti by 1.30 eV. In a growth in which the host is poorest in Ti, the Pt prefers the site of Al to that of Ti by 0.85 eV. At saturation the heat on Al is −0.02 eV, with chemical potentials, counted from the elements at 0 K, of −2.12 eV for Pt and −0.67 eV for Al, in equilibrium with solid Ti₂PtAl₃ from Alexandria and solid Ti₃Pt from the Materials Project. That heat depends on how stable solid Ti₂PtAl₃ really is, for which only a predicted structure was used. With little or no cost even then, it may dissolve far beyond the dilute limit, or form a compound that isn't listed.", "Relaxing moves the nearest atoms: 4 Al by 0.09 Å inwards on average; 8 Ti by 0.02 Å outwards on average. By the cell's stress and the host's bulk modulus, each atom of Pt would shrink the crystal by 1.1 Å³, or 7% of a mean atom's volume. The Pt has next to no moment.", "The remaining notes are on the crystal's structure and ground state.", "The magnetic order is undecided, since the lowest states are too close to rank with confidence. Only some starts reach its moments, and DFT often gives such a metal moments that the real one lacks, so this one's may not be real."]}, "run_times": {"this_property": ["Choice of a supercell: 3 s on 16 vCPUs (AMD EPYC).", "r²SCAN single point, 9 runs (spin-polarised): from 29 s (4 atoms, 2,520 k-points) to 9.2 min (48 atoms, 210 k-points) on 16 vCPUs (AMD EPYC), summing to 23 min.", "r²SCAN relaxation in a fixed cell, 4 runs (48 atoms, 3×3×3 k-mesh, spin-polarised): from 82 s to 2.3 min (both of those: 4 steps) on 16 vCPUs (AMD EPYC), summing to 6.9 min.", "r²SCAN relaxation in a fixed cell, with its SCF unconverged (48 atoms, 3×3×3 k-mesh, spin-polarised): 18 min on 16 vCPUs (AMD EPYC).", "r²SCAN relaxation in a fixed cell (48 atoms, 3×3×3 k-mesh, spin-polarised, 4 steps): 22 min on 32 vCPUs (AMD EPYC).", "Together these used 25 vCPU-hours.", "Its runs, timed or not, include those on the perfect crystal, but not any shared ones behind its elements' energies and its competing phases."]}}